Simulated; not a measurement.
{"material": "amorphous Al₇₈Mg₂₂ oxide", "nominal_atomic_percent": {"Al": 32.64, "Mg": 9.21, "O": 58.16}, "how_its_cells_were_made": "The learned potential PET-MAD-S 1.6 cooled 6 melts of about 98 atoms (starting temperature 3100 to 3600 K) at 68 to 79 K/ps, with its pressure corrected to DFT's, to 45% of their starting temperature, and then to 300 K in a few ps. VASP, in r²SCAN+rVV10 without spin, then relaxed each glass's atoms and volume at 0 K. Springs kept the hot anions from pairing. So fast a quench leaves more disorder than a real glass has, and the composition may really crystallise or unmix.", "cell": "Number 3 of 6. One cell's values scatter about the glass's.", "atoms_in_the_cell": {"Al": 32, "Mg": 9, "O": 57}, "structure": {"method": "A learned potential's quench, last relaxed in r²SCAN+rVV10 by our DFT code.", "cubic_cell_side_angstrom": 10.183, "positions_angstrom": {"Al": [[4.01, 0.61, 3.38], [4.47, 5.66, 1.77], [5.16, 2.3, 5.81], [8.37, 9.05, 2.98], [5.22, 2.58, 8.78], [6.6, 6.17, 3.7], [0.44, 2.35, 1.01], [8.17, 2.42, 9.17], [0.91, 5.63, 7.61], [7.45, 1.07, 6.61], [9.76, 8.94, 7.29], [1.36, 6.39, 2.07], [1.72, 0.95, 9.48], [2.7, 0.8, 6.5], [6.23, 3.79, 1.18], [1.39, 8.13, 9.65], [0.7, 9.44, 4.71], [6.54, 1.74, 3.33], [9.08, 9.79, 10.17], [9.39, 6.39, 4.65], [8.08, 6.32, 8.2], [3.12, 4.04, 7.2], [9.94, 4.94, 0.09], [4.15, 9.83, 9.17], [5.71, 5.75, 6.59], [3.36, 7.88, 3.66], [4.14, 4.09, 4.23], [7.64, 6.84, 1.12], [4.78, 9.22, 6.02], [1.29, 2.29, 3.92], [7.48, 8.21, 5.82], [5.28, 7.1, 9.38]], "Mg": [[8.5, 4.01, 6.02], [1.23, 4.79, 4.95], [2.88, 7.4, 6.86], [5.85, 9.46, 1.73], [2.87, 4.54, 9.88], [3.65, 2.08, 1.24], [1.29, 9.64, 2.09], [8.89, 4.11, 2.78], [0.04, 1.77, 6.59]], "O": [[4.09, 6.26, 0.15], [1.32, 5.1, 0.84], [1.42, 0.88, 5.19], [3.74, 9.62, 7.43], [8.43, 8.65, 1.14], [0.09, 3.14, 5.18], [1.05, 7.85, 1.14], [0.16, 2.79, 2.62], [6.4, 6.89, 5.35], [7.02, 7.58, 2.7], [6.97, 2.02, 5.15], [8.74, 8.04, 4.57], [9.62, 5.72, 8.76], [2.43, 1.18, 2.74], [5.27, 8.79, 9.97], [6.34, 5.54, 1.52], [1.8, 8.57, 3.68], [7.14, 0.07, 3.14], [8.91, 5.62, 1.33], [6.62, 3.13, 9.76], [8.51, 2.51, 7.43], [1.43, 1.02, 7.79], [2.5, 9.56, 9.82], [4.3, 9.09, 2.87], [0.44, 5.94, 3.52], [5.02, 5.42, 3.54], [10.09, 8.91, 9.0], [8.07, 5.23, 4.21], [0.32, 0.62, 0.54], [2.0, 2.43, 0.22], [1.78, 7.0, 8.42], [3.93, 7.88, 5.31], [7.07, 6.81, 9.57], [4.15, 0.47, 5.19], [2.42, 5.49, 6.33], [9.95, 5.67, 6.15], [7.25, 3.05, 2.38], [5.9, 1.76, 7.38], [3.06, 6.47, 2.61], [6.49, 9.57, 6.22], [4.24, 1.34, 9.57], [0.92, 8.57, 6.25], [9.89, 9.92, 3.29], [2.48, 3.68, 4.01], [4.9, 6.9, 7.67], [8.39, 7.78, 7.25], [7.23, 5.15, 7.22], [1.63, 4.16, 8.25], [4.87, 2.51, 4.03], [3.42, 2.42, 6.54], [4.86, 4.31, 5.92], [9.45, 3.21, 10.16], [9.0, 0.13, 6.48], [8.02, 0.72, 9.44], [4.27, 4.01, 8.54], [5.17, 1.15, 2.08], [4.41, 3.88, 1.32]]}}, "density": {"method": "The volume that VASP's r²SCAN+rVV10 gave after the learned potential's quench.", "known_error": "It was 4% from the measured density (root mean square) in 45 oxide glasses and dense films.", "g_per_cm3": 3.14}, "thermal_conductivity": {"method": "Calculated by the harmonic theory of Allen and Feldman, in r²SCAN+rVV10 without spin, by our plane-wave PAW DFT code. That relaxed the cell's atoms again at its volume, to 0.003 eV/Å, and found its force constants by perturbation theory, at 500 eV and Γ. They were interpolated to 4×4×4 wavevectors, with the long-ranged forces of the Born charges. A mode's diffusivity sums its couplings to the others by the heat flux, and we gave that sum's delta function a Gaussian's standard deviation of 1.5 meV, which is four spacings of the lower half of the modes. The modes have Bose–Einstein statistics, and the structure is frozen at every temperature. Anharmonicity, the long free paths of sound waves, any electrons' heat and a film's interfaces are left out.", "known_error": "It usually reads low, and it failed its check on films. For about 55 bulk oxide glasses at room temperature, it gave a median 0.8 of the measured value, and 0.65 to 1.1 for eight in ten. About a quarter of those were measured as diffusivities, which we multiplied by our own heat capacities. For 19 oxide and nitride films the median was 0.8 too, but that range was 0.5 to 1.6, and it predicted the changes between one laboratory's films no better than assuming none. In–Zn and In–Ga–Zn oxides read 0.45 to 0.75, and no oxide of Hf or Zr could be checked. Other temperatures are nearly unchecked, and the cold values can be much lower still, as Si₃N₄'s was at 100 K.", "at_300_k_w_per_m_k": 1.53, "along_x_y_and_z_at_300_k_w_per_m_k": [1.52, 1.44, 1.63], "by_temperature_w_per_m_k": {"100 K": 0.594, "150 K": 0.942, "200 K": 1.2, "250 K": 1.39, "300 K": 1.53, "400 K": 1.7, "500 K": 1.8, "600 K": 1.86}}, "dielectric_response": {"method": "Perturbation theory in r²SCAN+rVV10 by our DFT code, on a shifted 2×2×2 mesh, with the ions' part from the harmonic modes at Γ. One soft mode can dominate that part in a cell.", "known_error": "These weren't themselves checked against measurements. In 356 oxide cells both constants were a median 2% above those of a method in VASP, whose static constant erred by about 25% against measured oxides. That one was 1.6 to 1.8 times too high for five of nine films with much La or Zr, and only 0.4 to 0.6 of the four highest measured constants, those of Nb₂O₅, SrTa₂O₆, LaLuO₃ and a bismuth borate.", "electronic_dielectric_constant": 2.82, "static_dielectric_constant": 9.51, "mean_born_charges_e": {"Al": 2.71, "Mg": 2.03, "O": -1.84}}, "run_times": ["r²SCAN+rVV10 relaxation, perturbation theory with a field and Allen–Feldman sums in our DFT code (98 atoms): 377 s on 16 vCPUs (AMD EPYC)."]}